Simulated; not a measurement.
{"formula": "Ba(PF6)F", "space_group": "P-1", "property": "Seebeck coefficient against doping and temperature", "of": {"carriers": "electrons"}, "method": {"name": "Boltzmann equation at a constant relaxation time, on r²SCAN's bands with spin–orbit coupling", "program": "The DFT code and BoltzTraP2 26.3.1", "known_error": "In our only tests with gaps over 1 eV in r²SCAN, on three oxides and TiCoSb, whose gaps reach 2.2 eV, it fell short of all 14 measured coefficients, typically by a third."}, "notes": ["BoltzTraP2 interpolated the bands from 283 k-points that symmetry leaves distinct, and misses further points near the edges by about 1 meV.", "Each mass is that of one parabolic band with as many electrons and the same conductivity or Seebeck coefficient.", "The values without an axis are for grains of all orientations side by side. In so low a symmetry the axes are the conductivity's principal ones, which are found anew at each doping and temperature.", "While one sign of carrier conducts, the coefficient depends on how the relaxation time changes with energy, and not on its length. The second set of values has scattering in proportion to the density of states, which in doped crystals missed measurements by more, nearly always falling short, and sometimes had the wrong sign.", "The highest power factor is sought among the dopings of 10¹⁷ to 10²¹ per cm³ that give the coefficient the carriers' own sign, and leave the Fermi level within 0.5 eV of the gap.", "Doping only moves the Fermi level in the static crystal's bands, which is crude at 10²¹ per cm³. Phonon drag and polarons are left out, and whether the crystal can be so doped or so heated isn't calculated.", "The remaining notes are on the crystal's structure and ground state.", "The gap of a halide in r²SCAN is typically 25 to 35% too narrow, by our tests."], "caution": "Some of these results are doubtful; see the notes after them.", "values": {"net_doping_per_cm3": [1e+18, 1e+19, 1e+20, 1e+21], "seebeck_coefficient_microvolt_per_K": {"300 K": [-433, -240, -84, null], "600 K": [-523, -327, -147, -40], "900 K": [-577, -380, -192, -57]}, "seebeck_coefficient_with_scattering_by_density_of_states_microvolt_per_K": {"300 K": [-382, -195, -56, null], "600 K": [-473, -278, -106, -12], "900 K": [-525, -328, -144, -17]}, "seebeck_coefficient_by_axis_microvolt_per_K": {"best conducting": {"300 K": [-433, -240, -85, null], "600 K": [-525, -328, -148, -42], "900 K": [-579, -382, -194, -60]}, "second": {"300 K": [-433, -240, -84, null], "600 K": [-523, -327, -147, -41], "900 K": [-577, -380, -192, -59]}, "third": {"300 K": [-432, -239, -83, null], "600 K": [-521, -325, -144, -35], "900 K": [-573, -376, -187, -49]}}, "conductivity_over_relaxation_time_1e18_per_ohm_m_s": {"300 K": [0.045, 0.45, 4.3, null], "600 K": [0.043, 0.43, 4.2, 33], "900 K": [0.042, 0.42, 4.1, 32]}, "conductivity_over_relaxation_time_by_axis_1e18_per_ohm_m_s": {"best conducting": {"300 K": [0.055, 0.55, 5.3, null], "600 K": [0.053, 0.53, 5.2, 43], "900 K": [0.052, 0.52, 5.1, 42]}, "second": {"300 K": [0.041, 0.41, 4.0, null], "600 K": [0.04, 0.4, 3.9, 31], "900 K": [0.038, 0.38, 3.7, 30]}, "third": {"300 K": [0.038, 0.38, 3.6, null], "600 K": [0.037, 0.36, 3.5, 25], "900 K": [0.035, 0.35, 3.4, 24]}}, "fermi_level_above_the_conduction_band_bottom_eV": {"300 K": [-0.06, 0.0, 0.12, null], "600 K": [-0.19, -0.06, 0.1, 0.5], "900 K": [-0.33, -0.15, 0.07, 0.49]}, "conductivity_mass_in_electron_masses": {"300 K": [0.63, 0.63, 0.66, null], "600 K": [0.65, 0.65, 0.67, 0.85], "900 K": [0.68, 0.68, 0.7, 0.87]}, "seebeck_mass_in_electron_masses": {"300 K": [0.62, 0.62, 0.63, null], "600 K": [0.63, 0.63, 0.64, 0.67], "900 K": [0.64, 0.64, 0.64, 0.64]}, "highest_power_factor_over_relaxation_time_1e10_W_per_m_K2_s": {"300 K": 3.3, "600 K": 9.1, "900 K": 16}, "doping_at_that_power_factor_per_cm3": {"300 K": 4e+19, "600 K": 1e+20, "900 K": 2e+20}, "seebeck_coefficient_at_that_power_factor_microvolt_per_K": {"300 K": -130, "600 K": -136, "900 K": -142}, "gap_of_these_bands_eV": 7.38}, "structure": {"cell": {"a": 4.705, "b": 7.306, "c": 7.516, "alpha": 106.23, "beta": 102.12, "gamma": 90.3}, "sites": [["Ba", "2i", 0.1691, 0.3317, 0.2772], ["P", "2i", 0.3576, 0.1907, 0.7951], ["F", "2i", 0.1096, 0.0691, 0.8459], ["F", "2i", 0.1492, 0.1808, 0.5941], ["F", "2i", 0.2149, 0.386, 0.8942], ["F", "2i", 0.2837, 0.5905, 0.5946], ["F", "2i", 0.3951, 0.6865, 0.2478], ["F", "2i", 0.4367, 0.7954, 0.9973], ["F", "2i", 0.5048, 0.0045, 0.2964]], "relaxed_in": "r²SCAN", "starting_structure": "a guess, made by putting other elements into another crystal's structure, and relaxing or resizing it with learned potentials"}, "ground_state": {"method": "r²SCAN", "program": "dft", "energy_above_hull_meV_per_atom": 0, "magnetic_order": "none"}, "notes_on_the_results": {"notes": ["The bands have a gap of 7.38 eV, against a gap of 7.39 eV without spin–orbit coupling.", "Within 0.3 eV of their bottom, the conduction bands have minima at Γ (one valley).", "A null Seebeck coefficient at one doping is where the Fermi level would lie over 0.5 eV beyond the gap, which wasn't calculated."]}, "run_times": {"this_property": ["r²SCAN+SOC single point with band energies, 3 runs (18 atoms, 45 k-points): from 18 s (bands at 82 k-points) to 33 s (bands at 170 k-points) on 16 vCPUs (AMD EPYC), summing to 76 s.", "BoltzTraP2, band interpolation and Boltzmann transport (18 atoms, 8 bands, 283 irreducible k-points): 5 s on 4 vCPUs (AMD EPYC).", "BoltzTraP2, band interpolation and search for valleys (18 atoms, 8 bands, 283 irreducible k-points): 4 s on 4 vCPUs (AMD EPYC).", "Together these used 21 vCPU-minutes."]}}